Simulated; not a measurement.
{"formula": "Na2TaPN4", "space_group": "I-4", "property": "orbital make-up of the electronic states", "method": {"name": "r²SCAN, with Löwdin's projections of the states", "program": "our DFT code", "known_error": "In our tests on 61 crystals, our DFT code and VASP agreed within 0.05 eV on a centre and 1 point on a share nine times in ten, but another choice of orbitals often changes a share by 10 to 60% of itself, and typically moves a centre by 0.1 eV, or by 0.3 for an early metal's d and 0.7 for a metal's p."}, "notes": ["Our DFT code projects the states on free atoms' orbitals, made orthogonal by Löwdin's method, and our own script averages over energy, so counts and shares are approximate.", "A shell's centre is the mean energy of the middle 80% of its filled states, over all its element's atoms, and its marks are the means around their 10% and 90% points. Its count includes its share of the bonds, so a formally empty shell has one too.", "What a shell has below the lowest energy that is counted, as in the 2s bands of N, O and F, is left out, so its count can be short.", "Energies are from the valence-band top, and states are counted down to −12 eV. A shell may have gaps between its marks, so its centre is a mean and needn't be a level. Weight in a distant band can pull a mark far out, and the centre too.", "The shares of the highest filled and the lowest empty state are means over any states that are degenerate with them. Those within 0.3 eV can differ, since a flatter band nearby can outweigh that state.", "The rest of the states lies in shells that aren't named, such as most elements' outer s, or in no orbital, as between the atoms. Most metals' empty p shells aren't projected on, so their neighbours' counts and shares take in part of that weight.", "These states are calculated without spin–orbit coupling, which would split Ta 5d.", "The remaining notes are on the crystal's structure and ground state.", "The gap in r²SCAN is typically 20 to 30% too narrow, by our tests."], "values": {"filled_shells": {"Ta 5d": {"electrons_per_atom": 2.9, "centre_eV": -3.42, "lower_mark_eV": -6.1, "upper_mark_eV": -1.1}, "P 3p": {"electrons_per_atom": 1.1, "centre_eV": -5.13, "lower_mark_eV": -5.5, "upper_mark_eV": -3.6}, "N 2p": {"electrons_per_atom": 4.3, "centre_eV": -2.56, "lower_mark_eV": -5.7, "upper_mark_eV": -0.4}}, "shares_within_0.3_eV_of_the_valence_band_top_percent": {"N 2p": 93, "Ta 5d": 3, "the rest": 4}, "shares_within_0.3_eV_of_the_conduction_band_bottom_percent": {"Ta 5d": 62, "N 2p": 12, "P 3p": 1, "the rest": 24}, "shares_of_the_highest_filled_state_percent": {"N 2p": 95, "Ta 5d": 1, "the rest": 4}, "shares_of_the_lowest_empty_state_percent": {"Ta 5d": 63, "N 2p": 11, "the rest": 26}}, "structure": {"cell": {"a": 5.195, "c": 8.01}, "sites": [["Na", "2a", 0, 0, 0], ["Na", "2c", 0, 0.5, 0.25], ["Ta", "2b", 0, 0, 0.5], ["P", "2d", 0, 0.5, 0.75], ["N", "8g", 0.1347, 0.2765, 0.634]], "relaxed_in": "r²SCAN", "starting_structure": "a calculated one from the Open Quantum Materials Database"}, "ground_state": {"method": "r²SCAN", "program": "our DFT code", "energy_above_hull_meV_per_atom": 35, "magnetic_order": "none"}, "run_times": {"this_property": ["Our DFT code, r²SCAN single point with density of states (8 atoms, 6×6×6 k-mesh, 14×14×14 k-mesh for the density of states): 19 s on 16 vCPUs (Intel Xeon)."]}}